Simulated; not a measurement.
{"property": "capture of carriers at a defect's level", "host": "wurtzite GaN", "formula": "GaN", "space_group": "P6_3mc", "defect": "Ca on a site of Ga next to a vacancy of N", "symbol": "Ca_Ga–v_N", "level": "(+1/0)", "series": ["Capture at the levels of Ca_Ga–v_N in wurtzite GaN", "Capture at the (+1/0) level of Ca_Ga in wurtzite GaN, alone and with a neighbouring defect", "Capture at the (+1/0) level of v_N in wurtzite GaN, alone and with a neighbouring defect"], "method": "Every value is calculated by DFT, and not measured, in our plane-wave PAW DFT code. Each is under its method's name: the screened hybrid HSE06; DD-r²SCAN, which is r²SCAN with a share of 1/ε∞ = 0.184 of unscreened exact exchange; the middle-range hybrid HISS; or plain r²SCAN, whose gap is too narrow. The cell has 156 sites, on r²SCAN's lattice, with one mean-value k-point and smooth cutoffs centred on 480 eV (HSE06 and HISS) and 510 eV (DD-r²SCAN and r²SCAN). Each charge's start came from a search of many sites, shapes and spins in r²SCAN and HSE06, on an earlier build. HSE06 relaxed those starts. To find two states that a downhill path joins, one charge's structure is then given the other charge and relaxed. Each method relaxed both states at those spins, and followed each along the line through the minima, with closed shells kept unpolarised. Lower electronic states were searched for at both minima's structures, and not at the other points. The points take a looser SCF tolerance than the default, which moved a test's energy by under 0.2 meV. Where the carrier leaves its orbital on the defect, the difference of the two curves is extended as a straight line. Levels have Kumagai and Oba's correction (Phys. Rev. B 89, 195205), and count from that method's own band edges. The ions beyond the cell are added, as a second vibration that a point charge displaces, to the relaxation energies, Huang–Rhys factors, light, barriers and cross-sections. Cross-sections follow Alkauskas, Yan and Van de Walle (Phys. Rev. B 90, 075202), on each method's anharmonic curves. All take HSE06's electron–phonon coupling with the bands within 26 meV of the edge, uncorrected for the cell's charge, and a point charge's Sommerfeld factor at HSE06's harmonic mean mass. That analysis is by our own code. There is no spin–orbit coupling, dispersion term, vibrational entropy or narrowing of the gap by vibrations.", "lab_check": {"result": "This kind missed most of the marks that were set before it was compared with measurements. Only its levels passed. The figures are HSE06's, mostly for Si, Ge and GaN, and no gate oxide or silicon nitride was checked.", "levels": "Passed in HSE06 and DD-r²SCAN, and missed in the other two. 55 of 57 were found, and missed by 0.13 eV on average (10% of the gap), and by up to 0.67. DD-r²SCAN's missed by 0.13, HISS's by 0.18 and r²SCAN's by 0.28. Differences within a host missed by 0.14 eV, which is 90% of their mean size, though those over 0.2 eV had the right sign in 93% of pairs. The only three in oxides (Ga₂O₃ and ZnO) were all about 0.4 eV too shallow (34 to 71% of their depth). HSE06's gaps of GaN and AlN are 8% too narrow, and the other hybrids' 5 to 16% too wide. Oxides' gaps may be further off.", "relaxation_energies": "Missed. 20 were too large by 0.17 eV on average (53% of the measured mean), as an offset and not a factor, and the other hybrids' were larger still. In GaN about 0.07 eV of that comes from how the measured ones are defined. Changes within a host were good to 28%, and those over 0.1 eV had the right sign in 96% of pairs. Ten phonon energies were 37% too low, largely as they leave out the ions beyond the cell.", "light": "Missed. All 16 energies were too low, by 0.45 eV on average (17%; DD-r²SCAN's missed by 12% and HISS's by 11%) and by up to 1.3 in ZnO, though changes over 0.2 eV within a host all had the right sign. Ten widths in GaN were within 11% on average, but their order was unreliable.", "cross_sections": "Missed badly. 30 of 44 got a value. The 16 that release under three times their relaxation energy were off by a median factor of 10, and by up to 10⁵. The other 14 were off by a median factor of about 6,000, and by up to 10¹⁰ or more, nearly all too low, as were all 7 at attractive centres.", "barriers": "Missed. The cross-sections' own had a value for only 11, which missed by 0.02 eV on average, or as much as their size. Of the 16 classical barriers on the curves, 8 were under 0.1 eV, and the rest were 0.12 to 2.3 eV. So a high barrier or a small cross-section here doesn't show that the real capture is slow."}, "known_error": "A random sample, of 69 levels of 25 defects, was repeated in HSE06 in a cell about twice as large, at one k-point. In gaps over 2 eV the levels moved by 0.3% of the gap on average, the relaxation energies by 1.5% of their mean and the barriers by 5% of theirs. In narrower gaps those were 1.3%, 7% and 27%, the last mostly in a few cases. Cross-sections typically moved under twofold, but at worst by over 10⁵ (in Ge). By the later, fuller set of those repeats, about one in nine distances between the minima, and one in seven Huang–Rhys factors, moved by 10% or more. Searching 26 crossings in all coordinates changed their barriers by about 20% of their mean, and lowered 5 by over 0.1 eV. In a small cell, VASP's HSE06 repeated 172 sums of the two relaxation energies to 0.3% of their mean in the wider gaps, and to 0.5% in the narrower. In one more it ended in another electronic state, and was 55% higher. A barrier that rests on an extended curve is rough. Searching 61 defects again, with three times the random moves, found a lower state at 7 of their 183 stable charges (4%).", "definitions": "Q is the mass-weighted distance along the straight line from the higher charge's minimum (x = 0) to the lower's (x = 1). A charge's relaxation energy is its energy at the other's structure above its own minimum. Its phonon energy is from the cell's curvature along Q about that minimum, and its Huang–Rhys factor counts the phonons in its relaxation. A barrier on the curves is the least classical energy at which the two states meet, with the carrier at its band's edge. Tunnelling or a crossing off the line can make a real activation energy far lower, and a repulsive centre's field adds to it. Marcus's is (released − λ)²/4λ, for the mean relaxation energy λ, where the two are within twofold. A capture is inverted if it releases more than the final charge's relaxation energy. Light's energies are vertical ones, between the level and that band's edge. They're given where they lie in the gap and both charges keep the carrier on the defect, and don't show that it glows. A width is at half height, for a Gaussian. It takes one vibration along the line for all those in the cell, and so is narrower than they would give wherever soft and stiff ones both take part. A cross-section is for direct capture by many phonons alone, into one final structure, and is the coefficient over √(3kT/m), with the density-of-states mass. It leaves out capture through excited or hydrogen-like states, other vibrations, Auger capture and light, so a real one can be far larger. The carrier is taken to be in its band, though many oxides trap holes by themselves. A host's atom between the sites, with an empty site beside it, has sometimes just swung aside by about 1 Å, with its bonds whole. A small v is a vacancy.", "band_gap_eV": {"HSE06": 3.21, "DD-r²SCAN": 3.69, "HISS": 4.06, "r²SCAN": 2.36}, "level_above_valence_band_eV": {"HSE06": 0.93, "DD-r²SCAN": 1.21, "HISS": 1.37, "r²SCAN": 0.41}, "distance_between_the_minima_u½Å": {"HSE06": 3.86, "DD-r²SCAN": 3.87, "HISS": 3.91, "r²SCAN": 3.71}, "longest_move_of_an_atom_Å": {"HSE06": 0.29, "DD-r²SCAN": 0.29, "HISS": 0.29, "r²SCAN": 0.27}, "part_of_each_relaxation_energy_from_ions_beyond_the_cell_eV": 0.14, "states": [{"charge": 1, "net_spin_μB": 1, "structure_in_HSE06": "One Ca lies on a 4-fold site of Ga, with 3 N at 2.21 to 2.25 Å. A 4-fold site of N is empty, 1.69 Å from the Ca.", "relaxation_is_a_rough_one_from_an_extended_curve_in": "r²SCAN", "relaxation_energy_eV": {"HSE06": 0.85, "DD-r²SCAN": 0.89, "HISS": 0.99, "r²SCAN": 0.72}, "phonon_energy_meV": {"HSE06": 20, "DD-r²SCAN": 20, "HISS": 21, "r²SCAN": 19}, "Huang_Rhys_factor": {"HSE06": 37.0, "DD-r²SCAN": 39.0, "HISS": 42.0, "r²SCAN": 31.0}}, {"charge": 0, "net_spin_μB": 0, "structure_in_HSE06": "One Ca lies on a 4-fold site of Ga, with 3 N at 2.21 to 2.24 Å. A 4-fold site of N is empty, 1.77 Å from the Ca.", "relaxation_energy_eV": {"HSE06": 0.96, "DD-r²SCAN": 0.98, "HISS": 1.04, "r²SCAN": 0.88}, "phonon_energy_meV": {"HSE06": 23, "DD-r²SCAN": 23, "HISS": 24, "r²SCAN": 22}, "Huang_Rhys_factor": {"HSE06": 38.0, "DD-r²SCAN": 38.0, "HISS": 40.0, "r²SCAN": 34.0}}], "electron_capture": {"reaction": "Ca_Ga–v_N(+1) + e⁻ → Ca_Ga–v_N(0)", "centre": "attractive", "energy_released_eV": {"HSE06": 2.28, "DD-r²SCAN": 2.48, "HISS": 2.69, "r²SCAN": 1.95}, "Marcus's_barrier_eV": {"HSE06": 0.52, "DD-r²SCAN": 0.64, "HISS": 0.69, "r²SCAN": 0.42}, "emitted_light_eV": {"HSE06": 1.32, "DD-r²SCAN": 1.5, "HISS": 1.64, "r²SCAN": 1.07}, "its_width_at_0_K_eV": {"HSE06": 0.41, "DD-r²SCAN": 0.41, "HISS": 0.42, "r²SCAN": 0.4}, "absorbed_light_that_frees_the_carrier_eV": {"HSE06": 3.13, "DD-r²SCAN": 3.37, "HISS": 3.67}, "doubts_on_the_cross_section": "An attractive centre often captures much faster through its hydrogen-like states.", "direct_multiphonon_cross_section_at_300_K_cm²": {"HSE06": 3.1e-18, "DD-r²SCAN": 1.3e-19, "HISS": 1.5e-20, "r²SCAN": 1e-16}, "its_range_among_the_hybrids_in_decades": 2.3, "in_HSE06": {"coupling_eV_per_u½Å": 0.06, "coupling_taken_at": "Ca_Ga–v_N(0)", "Sommerfeld_factor_at_300_K": 7.4, "coefficient_at_300_K_cm³_per_s": 8.2e-11, "cross_section_cm²": {"150 K": 2e-19, "450 K": 2.8e-17}, "its_activation_energy_near_300_K_eV": 0.13}}, "hole_capture": {"reaction": "Ca_Ga–v_N(0) + h⁺ → Ca_Ga–v_N(+1)", "centre": "neutral", "energy_released_eV": {"HSE06": 0.93, "DD-r²SCAN": 1.21, "HISS": 1.37, "r²SCAN": 0.41}, "barrier_rests_on_an_extended_curve_in": "HSE06, DD-r²SCAN, HISS and r²SCAN", "barrier_on_the_curves_eV": {"HSE06": 0.0, "DD-r²SCAN": 0.04, "HISS": 0.04, "r²SCAN": 0.04}, "Marcus's_barrier_eV": {"HSE06": 0.0, "DD-r²SCAN": 0.02, "HISS": 0.03, "r²SCAN": 0.05}, "emitted_light_eV": {"HSE06": 0.08, "DD-r²SCAN": 0.32, "HISS": 0.39}, "absorbed_light_that_frees_the_carrier_eV": {"HSE06": 1.9, "DD-r²SCAN": 2.19, "HISS": 2.42, "r²SCAN": 1.29}, "direct_multiphonon_cross_section_at_300_K_cm²": {"HSE06": 1e-14, "DD-r²SCAN": 4.1e-15, "HISS": 3e-15, "r²SCAN": 2.1e-15}, "its_range_among_the_hybrids_in_decades": 0.5, "in_HSE06": {"coupling_eV_per_u½Å": 0.015, "coupling_taken_at": "Ca_Ga–v_N(+1)", "Sommerfeld_factor_at_300_K": 1.0, "coefficient_at_300_K_cm³_per_s": 1e-07, "cross_section_cm²": {"150 K": 1.6e-14, "450 K": 7.5e-15}, "its_activation_energy_near_300_K_eV": -0.02}}, "agreement_between_methods": {"the_level_lies": {"in the gap's lower half": "HSE06, DD-r²SCAN, HISS and r²SCAN"}, "the_lower_barrier_on_the_curves_is": {"the hole's": "HSE06, DD-r²SCAN, HISS and r²SCAN"}, "the_electron's_capture_is": {"inverted": "HSE06, DD-r²SCAN, HISS and r²SCAN"}, "the_hole's_capture_is": {"inverted": "HSE06, DD-r²SCAN and HISS", "not inverted": "r²SCAN"}, "range_of_λ_among_the_hybrids_as_percent_of_its_mean": 11}, "atoms_in_HSE06": {"orbital_that_takes_the_carrier": "By Löwdin's projections at x = 0.5 and one k-point, which can make like atoms differ, it has 18% on Ga2 (mostly p), 18% on Ga1 (mostly p) and 14% on Ga3 (mostly p), and 7% on the half of the atoms that is furthest from the defect.", "bonds_and_near_distances_that_change_most_Å_from_+1_to_0": ["Ga2–Ga3 3.621 → 3.179", "Ga3–Ga1 3.616 → 3.176", "Ga2–Ga1 3.521 → 3.134", "Ga3–N4 1.895 → 1.952", "Ga1–N5 1.903 → 1.955", "Ga2–N8 1.904 → 1.956", "Ga2–N6 1.903 → 1.954", "Ga1–N7 1.905 → 1.956", "Ga3–N9 1.880 → 1.918"], "shortest_distances_between_a_vacancy's_neighbours_Å": ["Ga–Ca 3.21 → 3.10 (3.18 in the perfect crystal)", "Ga–Ca 3.23 → 3.09 (3.18 in the perfect crystal)", "Ga–Ca 3.21 → 3.11 (3.18 in the perfect crystal)", "Ga–Ga 3.52 → 3.13 (3.18 in the perfect crystal)", "Ga–Ga 3.62 → 3.18 (3.18 in the perfect crystal)", "Ga–Ga 3.62 → 3.18 (3.18 in the perfect crystal)"], "columns": "atom | place at x = 0, in Å from the defect's middle | move to x = 1, in Å | moments at x = 0 and 1, in μB | Bader charges likewise", "nearest_atoms": ["Ca1 | -0.70 0.40 0.25 | -0.06 0.04 0.03 | 0.14 0.00 | 1.43 1.43", "Ga1 | 0.74 -2.46 0.46 | 0.03 0.20 -0.09 | 0.17 0.00 | 1.34 1.21", "Ga2 | 2.50 0.59 0.46 | -0.16 -0.13 -0.10 | 0.17 0.00 | 1.34 1.21", "N1 | -2.64 -0.50 -0.31 | -0.03 -0.01 0.00 | 0.00 0.00 | -1.73 -1.74", "N2 | -0.89 2.54 -0.30 | -0.01 0.03 -0.01 | 0.01 0.00 | -1.73 -1.74", "N3 | -0.88 0.51 2.48 | -0.01 0.01 0.03 | 0.00 0.00 | -1.73 -1.74", "Ga3 | 0.73 -0.42 -2.53 | 0.04 -0.02 0.28 | 0.11 0.00 | 1.46 1.28", "N4 | -0.89 0.52 -2.77 | 0.03 -0.02 0.03 | 0.02 0.00 | -1.68 -1.68", "N5 | -0.89 -3.13 -0.25 | 0.02 0.02 0.00 | 0.03 0.00 | -1.67 -1.67", "N6 | 2.27 2.34 -0.25 | -0.01 -0.03 0.00 | 0.03 0.00 | -1.67 -1.67", "N7 | 0.70 -2.24 2.35 | 0.00 0.02 -0.03 | 0.03 0.00 | -1.67 -1.67", "N8 | 2.29 0.51 2.35 | -0.01 -0.01 -0.03 | 0.03 0.00 | -1.67 -1.67", "N9 | 0.71 -2.27 -2.85 | 0.01 0.01 0.01 | 0.03 0.00 | -1.67 -1.68"]}, "curves_in_HSE06": {"columns": "x | Q in u½Å | the cell's energy in eV above its own minimum, of Ca_Ga–v_N(+1) | of Ca_Ga–v_N(0). Brackets mark a point that the curve leaves out, as one charge's electrons are changing their state there or before it, and a dash one that wasn't obtained.", "points": ["-2.02 | -7.82 | 2.590 | (5.332)", "-1.46 | -5.65 | 1.389 | (3.982)", "-0.94 | -3.63 | 0.589 | 2.711", "-0.44 | -1.71 | 0.135 | 1.613", "0.00 | 0.00 | 0.000 | 0.821", "0.25 | 0.97 | 0.044 | 0.477", "0.50 | 1.93 | 0.179 | 0.219", "0.75 | 2.90 | 0.403 | 0.056", "1.00 | 3.86 | 0.711 | 0.000", "1.40 | 5.40 | (1.226) | 0.155", "1.77 | 6.86 | – | 0.620", "2.14 | 8.27 | – | 1.425", "2.50 | 9.68 | – | 2.636"]}, "host_crystal": {"primitive_cell_Å": ["3.1839 0.0000 0.0000", "-1.5920 2.7574 0.0000", "0.0000 0.0000 5.1846"], "supercell_matrix": [[3, -1, 1], [-2, -3, 2], [1, -2, -2]], "nearest_image_Å": 12.6, "means_over_directions_in_r²SCAN": {"optical_permittivity": 5.43, "static_permittivity": 9.95, "mean_longitudinal_optical_phonon_meV": 91}, "masses_of_one_band_and_valley_in_HSE06": {"electron": {"density_of_states": 0.2, "harmonic_mean": 0.2}, "hole": {"density_of_states": 1.4, "harmonic_mean": 0.51}}}, "run_times": ["HSE06 relaxation and search for lower electronic states in our DFT code, 3 runs (155 atoms): 20 to 22 s each on one H200.", "HSE06 in our DFT code: both charges' relaxations, the points of both curves, and the searches for lower electronic states (155 atoms): 129 s on one H200.", "HSE06 relaxation of the perfect supercell, and band edges in the primitive cell, in our DFT code (156 atoms): 19 s on one H200.", "HSE06 electron–phonon couplings with the band edges in our DFT code (155 atoms): 107 s on one H200.", "DD-r²SCAN in our DFT code: both charges' relaxations, the points of both curves, and the searches for lower electronic states (155 atoms): 186 s on one H200.", "DD-r²SCAN relaxation of the perfect supercell, and band edges in the primitive cell, in our DFT code (156 atoms): 17 s on one H200.", "HISS in our DFT code: both charges' relaxations, the points of both curves, and the searches for lower electronic states (155 atoms): 190 s on one H200.", "HISS relaxation of the perfect supercell, and band edges in the primitive cell, in our DFT code (156 atoms): 28 s on one H200.", "r²SCAN in our DFT code: both charges' relaxations, the points of both curves, and the searches for lower electronic states (155 atoms): 377 s on 32 vCPUs (AMD EPYC).", "r²SCAN relaxation of the perfect supercell, and band edges in the primitive cell, in our DFT code (156 atoms): 12 s on one H200."]}